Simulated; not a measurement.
{"formula": "Ru2Sb3P", "space_group": "Pm", "property": "relaxed structure and formation energy", "method": {"name": "r²SCAN", "program": "dft", "known_error": "On compounds other than oxides and halides in our tests, it missed measured formation enthalpies by 0.06 eV per atom and volumes by 1.6% on average. Its competing phases and elements may have used any of our builds. Put on one zero, their energies agreed within 0.13 meV per atom in nine of ten, but about one magnetic run in fifty ended in another state."}, "notes": ["A learned potential took the relaxation's first steps, and DFT finished it. No distortion of lower symmetry was looked for, except any that an order of spins or orbitals brings, so the crystal may be unstable against one.", "The values with spin–orbit coupling rest on a further run, with no atom moved. All the others leave it out.", "The hull is built from a list of measured and predicted phases of these elements, in the same method. Most of those were relaxed by a learned potential and then loosely by DFT, which in a few left the potential's cell as it was.", "In our tests the cohesive energies of 22 transition metals missed by 0.4 eV per atom on average, and a compound carries its elements' errors in proportion.", "A label such as Ru1 counts that element's sites, in the structure's order.", "Our list of phases has no other structure of this formula, so none was compared."], "caution": "Some of these results are doubtful; see the notes after them.", "structure": {"cell": {"a": 5.785, "b": 3.141, "c": 6.535, "beta": 92.05}, "sites": [["Ru", "1a", 0, 0, 0], ["Ru", "1b", 0.4575, 0.5, 0.4652], ["Sb", "1a", 0.1529, 0, 0.6305], ["Sb", "1a", 0.7867, 0, 0.3438], ["Sb", "1b", 0.6365, 0.5, 0.8585], ["P", "1b", 0.2821, 0.5, 0.1288]], "relaxed_in": "r²SCAN", "before_relaxation": {"source": "a calculated one from the Open Quantum Materials Database", "space_group": "Pm", "cell": {"a": 5.828, "b": 3.151, "c": 6.566, "beta": 92.13}, "sites": [["Ru", "1a", 0, 0, 0], ["Ru", "1b", 0.4568, 0.5, 0.4646], ["Sb", "1a", 0.1522, 0, 0.6319], ["Sb", "1a", 0.7858, 0, 0.3423], ["Sb", "1b", 0.635, 0.5, 0.8573], ["P", "1b", 0.2817, 0.5, 0.13]]}}, "values": {"formation_energy_eV_per_atom": -0.299, "energy_above_hull_meV_per_atom": 88, "cohesive_energy_eV_per_atom": 4.23, "band_gap_eV": 0.05, "gap_is_direct": false, "least_direct_gap_eV": 0.58, "density_g_per_cm3": 8.37, "volume_Å3_per_atom": 19.78, "magnetic_order": "none", "formation_energy_with_spin_orbit_eV_per_atom": -0.296, "band_gap_with_spin_orbit_eV": 0.05, "least_direct_gap_with_spin_orbit_eV": 0.51, "dimensions_of_bonding": 3, "is_polar": true, "nearest_neighbours_Å": {"Ru–P": 2.39, "Ru–Sb": 2.6}, "neighbours": {"Ru1": "2 P at 2.40 Å, 4 Sb (2 at 2.60 and 2 at 2.76 Å) and 2 Ru at 3.14 Å", "Ru2": "1 P at 2.39 Å, 5 Sb (2 at 2.61, 2 at 2.62 and 1 at 2.74 Å) and 2 Ru at 3.14 Å", "Sb1": "3 Ru (1 at 2.60 and 2 at 2.62 Å) and 3 Sb (1 at 2.78 and 2 at 3.14 Å)", "Sb2": "3 Ru (1 at 2.60 and 2 at 2.61 Å) and 3 Sb (1 at 2.78 and 2 at 3.14 Å)", "Sb3": "3 Ru (1 at 2.74 and 2 at 2.76 Å), 1 P at 2.75 Å and 2 Sb at 3.14 Å", "P": "3 Ru (1 at 2.39 and 2 at 2.40 Å) and 1 Sb at 2.75 Å"}, "lowest_mixture_of_other_formulas": [{"formula": "RuSb2", "space_group": "Pnnm", "share_of_atoms": 0.75, "formation_energy_eV_per_atom": -0.286, "structure_is_from": "the Materials Project"}, {"formula": "RuP2", "space_group": "Pnnm", "share_of_atoms": 0.25, "formation_energy_eV_per_atom": -0.69, "structure_is_from": "the Materials Project"}], "energy_above_that_mixture_meV_per_atom": 88}, "notes_on_the_results": {"notes": ["With a gap as narrow as this crystal's, r²SCAN can put the wrong valley lowest, as it does in Ge.", "The formation energy is relative to hcp Ru, rhombohedral Sb and black P (measured enthalpies usually start from red P or else from white P, which lies higher).", "No lower state came from starting with parallel spins.", "The band gap is indirect, from the zone-boundary point k = (0.5, 0.5, −0.5) to a point near k = (0, 0.29, 0). The least direct gap lies at a point near k = (0.02, 0.26, −0.31). Here k is in the reciprocal axes of the conventional cell.", "In r²SCAN, a gap as narrow as this crystal's is often half the real one, or less."]}, "run_times": {"relaxation_and_ground_state": ["The learned potential PET-MAD, first guess at the structure, which DFT may not use (6 atoms): 15 s on 4 vCPUs (AMD EPYC).", "r²SCAN single point, 7 runs (6 atoms): from 8 s (96 k-points) to 33 s (756 k-points) on 4 vCPUs (AMD EPYC), summing to 2.0 min.", "r²SCAN relaxation (6 atoms, 168 k-points, 6 steps): 19 s on 4 vCPUs (AMD EPYC).", "r²SCAN single point with band energies (6 atoms, 192 k-points, bands at 296 k-points): 12 s on 16 vCPUs (AMD EPYC).", "r²SCAN single point with band energies (6 atoms, 192 k-points, bands at 54 k-points): 16 s on 4 vCPUs (AMD EPYC).", "r²SCAN+SOC single point with band energies (6 atoms, 96 k-points, bands at 15 k-points): 27 s on 4 vCPUs (AMD EPYC).", "Together these used 17 vCPU-minutes."]}}